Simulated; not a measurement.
{"material": "amorphous Mg₀.₆Hf₀.₄O₁.₄ on monolayer MoS₂", "family": "amorphous insulators on monolayer channels", "design": {"channel": "MoS2", "host": "Mg", "guest": "Hf", "share": 0.4, "nitrogen": 0}, "what": "one periodic stack of amorphous Mg₀.₆Hf₀.₄O₁.₄ and monolayer MoS₂, with two interfaces", "formula": "Hf21Mg31Mo12H8O77S24", "method": "A stack is periodic, with one perfect trigonal prismatic sheet of 12 formula units between the two faces of a film of the insulator. The film was melted and quenched alone by the learned potential PET-MAD, with every mass set to 25 u, and four hydrogens on each face, which extra anions balance (two H₂O in an oxide). Restraints kept it within 21 Å, the anions apart, and each hydrogen on an anion near its face. That potential, with D3's dispersion, laid the sheet on the film and set the stack's height. Then r²SCAN+rVV10 relaxed its atoms for up to about eight steps at Γ, and r²SCAN at one other k-point lined up the sheet and the film's middle by the potentials at their atoms. The insulator's edges are medians over 6 cells of the glass alone, which PET-MAD quenched and r²SCAN relaxed. They are from PBE0 with 1/ε∞ of exact exchange, in one snapshot of PET-MAD's zero-point and 300 K vibrations. The sheet is cut from the 2H crystal, as r²SCAN+rVV10 relaxes that. Its edges are the free sheet's in HSE06, each moved as spin–orbit coupling moves r²SCAN's. The code is our DFT code, but for the crystal, the spin–orbit shifts and the glass's ε∞, which are VASP's.", "check_against_measurements": {"summary": "This method failed its check, against 20 barriers for holes by photoemission on MoS₂ and WS₂ of one or more layers. A change of insulator was 1.31 eV off (root mean square), where 0.5 was allowed and predicting no change gives 1.28. The values were 1.0 eV off, and the worst, one each of TiO₂ and ZnO, 2.5 eV. Three changes of channel on silica were 0.95 eV off, against 0.57. Six conduction edges by internal photoemission were from 0.4 eV too low to 1.4 eV too high. These figures are from before hydrogen was tethered to the anions in the melt. The channel's gap, which the barrier for electrons subtracts, is unchecked, as are the density, the permittivity and the bonds.", "properties": {}}, "caveats": ["The barriers rest on the dipoles of the film's faces, which the potential and the assumed amount of hydrogen set, and the standard errors leave that out. The potential feels no long-range field, and nothing keeps a film unpolarised. So a stack's barriers are for the film's middle, between faces whose own can differ by 2 eV. An insulator that is grown on a sheet may meet it quite differently, and its screening of the sheet's gap isn't included.", "A stack has a gap if r²SCAN gives it over 0.3 eV at its one k-point. The others are averaged in, and the mean is unsound if they are the majority.", "By our own rule, a cell is partly crystallised if its cations' strongest Bragg peak is over half a perfect crystal's. Glassy ones have 0.15 to 0.4 of it, and some lie between.", "The hybrid's gaps of these glasses can miss those of real films by about 2 eV either way. Silica's is 9.9 eV against a measured 8.9 (Afanas'ev and Stesmans, 2000).", "The quick quench leaves defects in some films, such as molecules of water, or silicon with under four anions."], "this_stack": {"electron_barrier_ev": 2.941, "hole_barrier_ev": 1.184, "r2scan_gap_at_one_k_point_ev": 1.257}, "mean_of_all_stacks": {"electron_barrier_ev": 3.024, "hole_barrier_ev": 1.099, "percent_with_a_gap": 100.0}, "partly_crystallised": false, "strongest_bragg_peak_of_the_cations": 0.316, "closest_pair_across_without_hydrogen": {"atoms": "S–O", "angstrom": 2.9}, "hydrogens_on_no_anion": 0, "oxygens_with_two_or_more_hydrogens": 0, "quench_ps": 14.7, "structure_from_learned_potential": {"lattice_angstrom": [[11.0, 0.0, 0.0], [-5.5, 9.526, 0.0], [0.0, 0.0, 23.806]], "sites_fractional": [["Mo", 0.1931, 0.6758, 0.0656], ["S", 0.8591, 0.3421, 0.0001], ["S", 0.859, 0.3438, 0.1307], ["Mo", 0.3601, 0.009, 0.0662], ["S", 0.0278, 0.6768, 0.9996], ["S", 0.0265, 0.6758, 0.1306], ["Mo", 0.1935, 0.1759, 0.0654], ["S", 0.8603, 0.8433, 0.0002], ["S", 0.8597, 0.8421, 0.1307], ["Mo", 0.3589, 0.508, 0.0654], ["S", 0.0265, 0.1754, 0.0012], ["S", 0.0266, 0.1758, 0.131], ["Mo", 0.5265, 0.8424, 0.0666], ["S", 0.1921, 0.5084, 0.0002], ["S", 0.1918, 0.5075, 0.1305], ["Mo", 0.5265, 0.3432, 0.0648], ["S", 0.194, 0.0091, 0.0007], ["S", 0.1928, 0.0095, 0.131], ["Mo", 0.6935, 0.6766, 0.0645], ["S", 0.3589, 0.3429, 0.9998], ["S", 0.3593, 0.3421, 0.1303], ["Mo", 0.8589, 0.0088, 0.0659], ["S", 0.5254, 0.6762, 0.0004], ["S", 0.5262, 0.6731, 0.1309], ["Mo", 0.6933, 0.1758, 0.0659], ["S", 0.361, 0.843, 0.0011], ["S", 0.3596, 0.8424, 0.1314], ["Mo", 0.8619, 0.5102, 0.0644], ["S", 0.5268, 0.175, 0.0007], ["S", 0.527, 0.1774, 0.131], ["Mo", 0.0267, 0.8421, 0.0654], ["S", 0.6937, 0.5098, 0.9991], ["S", 0.6977, 0.5127, 0.1282], ["Mo", 0.025, 0.3419, 0.0657], ["S", 0.6922, 0.0084, 0.001], ["S", 0.6932, 0.01, 0.1315], ["Hf", 0.1373, 0.117, 0.3025], ["Mg", 0.2653, 0.4766, 0.8006], ["Hf", 0.1285, 0.7836, 0.5249], ["O", 0.1548, 0.0014, 0.7816], ["O", 0.5214, 0.7655, 0.5057], ["Hf", 0.1665, 0.1951, 0.7327], ["O", 0.2235, 0.743, 0.4125], ["O", 0.34, 0.673, 0.661], ["O", 0.7458, 0.0779, 0.3375], ["O", 0.0525, 0.1841, 0.3666], ["O", 0.8739, 0.3931, 0.3668], ["Mg", 0.994, 0.1725, 0.5236], ["Mg", 0.9986, 0.009, 0.4233], ["O", 0.9527, 0.6595, 0.38], ["Hf", 0.6351, 0.6388, 0.6641], ["Mg", 0.9364, 0.7956, 0.332], ["Hf", 0.8801, 0.0222, 0.8523], ["Mg", 0.7139, 0.9583, 0.4037], ["Hf", 0.0197, 0.5466, 0.7609], ["O", 0.3777, 0.1039, 0.4456], ["O", 0.6068, 0.7633, 0.6016], ["O", 0.3572, 0.8924, 0.6227], ["O", 0.295, 0.185, 0.6752], ["O", 0.6112, 0.5361, 0.8184], ["Mg", 0.3579, 0.0706, 0.6321], ["Mg", 0.2996, 0.4764, 0.6528], ["O", 0.358, 0.5349, 0.5732], ["O", 0.8426, 0.0286, 0.4703], ["O", 0.828, 0.3675, 0.7691], ["O", 0.4554, 0.4863, 0.6909], ["O", 0.4659, 0.9654, 0.7491], ["Mg", 0.2157, 0.9227, 0.4078], ["O", 0.4541, 0.1567, 0.5586], ["Hf", 0.1747, 0.7235, 0.654], ["O", 0.5319, 0.7545, 0.3786], ["O", 0.4439, 0.9096, 0.311], ["O", 0.489, 0.5599, 0.3028], ["O", 0.6735, 0.5318, 0.4127], ["O", 0.0439, 0.3904, 0.4627], ["O", 0.6275, 0.0147, 0.5564], ["O", 0.5502, 0.1832, 0.6682], ["Hf", 0.5306, 0.3258, 0.4264], ["Mg", 0.2831, 0.9151, 0.7767], ["O", 0.0871, 0.458, 0.8137], ["O", 0.7703, 0.6386, 0.2995], ["Mg", 0.6491, 0.6636, 0.3612], ["Mg", 0.7768, 0.4916, 0.345], ["O", 0.1356, 0.8775, 0.6828], ["O", 0.4191, 0.6642, 0.8018], ["Mg", 0.1912, 0.0302, 0.8673], ["Mg", 0.6759, 0.1664, 0.6168], ["Hf", 0.0156, 0.9159, 0.6226], ["Mg", 0.7237, 0.4746, 0.7728], ["O", 0.9741, 0.5889, 0.4878], ["O", 0.2438, 0.8863, 0.8567], ["Hf", 0.6325, 0.1554, 0.743], ["Mg", 0.8612, 0.6786, 0.4527], ["Mg", 0.1815, 0.4809, 0.5313], ["O", 0.9939, 0.1492, 0.7871], ["O", 0.5524, 0.2759, 0.7736], ["O", 0.1335, 0.3401, 0.693], ["Hf", 0.4039, 0.7594, 0.4377], ["O", 0.9633, 0.9632, 0.2603], ["O", 0.3666, 0.3389, 0.3858], ["Hf", 0.9791, 0.8474, 0.7462], ["O", 0.9193, 0.0001, 0.5762], ["O", 0.1782, 0.9822, 0.567], ["O", 0.9907, 0.0154, 0.6933], ["Hf", 0.5193, 0.0703, 0.498], ["O", 0.7864, 0.1572, 0.6796], ["Mg", 0.4287, 0.7745, 0.733], ["Mg", 0.8949, 0.3908, 0.5215], ["Mg", 0.1728, 0.4426, 0.2781], ["O", 0.0188, 0.0103, 0.8936], ["Mg", 0.9186, 0.2556, 0.341], ["O", 0.0563, 0.8666, 0.4664], ["Mg", 0.9106, 0.2717, 0.8113], ["O", 0.5767, 0.2899, 0.3462], ["O", 0.8818, 0.1942, 0.8886], ["O", 0.0079, 0.7216, 0.5953], ["Hf", 0.4182, 0.7717, 0.5828], ["Mg", 0.8387, 0.536, 0.6345], ["O", 0.6793, 0.8424, 0.8761], ["Mg", 0.641, 0.6278, 0.2428], ["Hf", 0.6162, 0.7127, 0.8047], ["O", 0.2846, 0.633, 0.2502], ["O", 0.8336, 0.8641, 0.7914], ["O", 0.6281, 0.5298, 0.5873], ["O", 0.5621, 0.4185, 0.2324], ["O", 0.7373, 0.0805, 0.7916], ["O", 0.3254, 0.5455, 0.4598], ["Hf", 0.4356, 0.3468, 0.301], ["Hf", 0.0386, 0.5424, 0.4069], ["O", 0.0031, 0.5237, 0.6742], ["O", 0.9823, 0.2934, 0.2629], ["O", 0.8195, 0.8679, 0.3704], ["Mg", 0.9691, 0.3225, 0.6515], ["O", 0.8557, 0.7574, 0.6691], ["O", 0.5496, 0.9804, 0.4273], ["O", 0.7359, 0.7289, 0.5019], ["Mg", 0.793, 0.9557, 0.2958], ["Hf", 0.7362, 0.8984, 0.5356], ["Mg", 0.604, 0.3525, 0.5552], ["Mg", 0.8226, 0.026, 0.7277], ["O", 0.6957, 0.4974, 0.693], ["Hf", 0.4662, 0.7518, 0.2958], ["Hf", 0.5282, 0.5747, 0.5271], ["O", 0.207, 0.7212, 0.7407], ["O", 0.0124, 0.3267, 0.57], ["O", 0.9251, 0.6565, 0.7788], ["O", 0.4651, 0.3778, 0.5002], ["Mg", 0.4579, 0.3346, 0.8267], ["O", 0.1967, 0.6515, 0.5683], ["O", 0.6403, 0.8127, 0.2534], ["O", 0.1058, 0.9691, 0.3593], ["O", 0.6571, 0.2789, 0.4774], ["O", 0.2941, 0.3214, 0.7924], ["O", 0.321, 0.1389, 0.2884], ["O", 0.1559, 0.4721, 0.3596], ["O", 0.1513, 0.1977, 0.4769], ["O", 0.2461, 0.3188, 0.2767], ["O", 0.3479, 0.8631, 0.508], ["Mg", 0.2876, 0.1495, 0.5134], ["O", 0.7754, 0.3647, 0.5866], ["O", 0.3701, 0.1998, 0.886], ["Mg", 0.5716, 0.0886, 0.3446], ["Mg", 0.4967, 0.3246, 0.697], ["O", 0.624, 0.7776, 0.7227], ["Hf", 0.2009, 0.3568, 0.4171], ["H", 0.5772, 0.3588, 0.2074], ["H", 0.249, 0.6844, 0.2301], ["H", 0.9257, 0.2857, 0.231], ["H", 0.9526, 0.9411, 0.2206], ["H", 0.9502, 0.2438, 0.9173], ["H", 0.2774, 0.8426, 0.8822], ["H", 0.4281, 0.1776, 0.9089], ["H", 0.6124, 0.8485, 0.9001]]}, "structure_after_r2scan": {"lattice_angstrom": [[11.0, 0.0, 0.0], [-5.5, 9.526, 0.0], [0.0, 0.0, 23.806]], "sites_fractional": [["Mo", 0.2125, 0.6687, 0.0633], ["S", 0.8783, 0.3359, 0.9978], ["S", 0.8784, 0.3362, 0.1285], ["Mo", 0.3785, 0.002, 0.0632], ["S", 0.0473, 0.6697, 0.9968], ["S", 0.046, 0.6692, 0.1286], ["Mo", 0.2117, 0.1685, 0.0621], ["S", 0.8781, 0.8352, 0.9971], ["S", 0.8792, 0.8359, 0.1284], ["Mo", 0.3779, 0.5007, 0.0633], ["S", 0.0451, 0.1691, 0.9974], ["S", 0.0459, 0.1685, 0.1286], ["Mo", 0.5459, 0.8352, 0.0641], ["S", 0.2119, 0.5017, 0.9974], ["S", 0.211, 0.5005, 0.1286], ["Mo", 0.5448, 0.3355, 0.0622], ["S", 0.2118, 0.0012, 0.9971], ["S", 0.2114, 0.0023, 0.1284], ["Mo", 0.7122, 0.6689, 0.0628], ["S", 0.3783, 0.3366, 0.9967], ["S", 0.3767, 0.3329, 0.1278], ["Mo", 0.8786, 0.0023, 0.0628], ["S", 0.5446, 0.6684, 0.9979], ["S", 0.545, 0.6662, 0.1292], ["Mo", 0.7118, 0.1688, 0.0632], ["S", 0.3799, 0.8353, 0.9979], ["S", 0.3788, 0.8359, 0.1291], ["Mo", 0.8805, 0.5034, 0.0623], ["S", 0.5453, 0.1683, 0.9973], ["S", 0.545, 0.1697, 0.1286], ["Mo", 0.0454, 0.8353, 0.0626], ["S", 0.7126, 0.503, 0.9965], ["S", 0.7148, 0.5028, 0.1266], ["Mo", 0.045, 0.3351, 0.0633], ["S", 0.7109, 0.0015, 0.9979], ["S", 0.7131, 0.0032, 0.1292], ["Hf", 0.1327, 0.1202, 0.3038], ["Mg", 0.256, 0.4695, 0.7883], ["Hf", 0.1253, 0.7875, 0.5256], ["O", 0.1477, 0.9996, 0.7819], ["O", 0.5176, 0.7693, 0.5064], ["Hf", 0.1605, 0.1881, 0.7349], ["O", 0.2174, 0.745, 0.4152], ["O", 0.3346, 0.6735, 0.6614], ["O", 0.7393, 0.0814, 0.3379], ["O", 0.0468, 0.1882, 0.3674], ["O", 0.868, 0.3962, 0.369], ["Mg", 0.9903, 0.1742, 0.5256], ["Mg", 0.9941, 0.0131, 0.425], ["O", 0.9473, 0.6632, 0.3815], ["Hf", 0.631, 0.64, 0.6641], ["Mg", 0.9302, 0.7984, 0.3344], ["Hf", 0.8735, 0.0184, 0.8517], ["Mg", 0.7092, 0.964, 0.405], ["Hf", 0.0152, 0.5454, 0.7617], ["O", 0.3713, 0.106, 0.4462], ["O", 0.604, 0.768, 0.603], ["O", 0.3521, 0.8942, 0.6243], ["O", 0.2894, 0.1867, 0.6752], ["O", 0.6071, 0.537, 0.8197], ["Mg", 0.3547, 0.0728, 0.6326], ["Mg", 0.297, 0.4774, 0.6535], ["O", 0.3562, 0.5369, 0.5746], ["O", 0.8377, 0.0321, 0.4716], ["O", 0.8231, 0.3655, 0.7693], ["O", 0.4522, 0.491, 0.6939], ["O", 0.4625, 0.9663, 0.7513], ["Mg", 0.2106, 0.9255, 0.4088], ["O", 0.4508, 0.1597, 0.5595], ["Hf", 0.1701, 0.7237, 0.6547], ["O", 0.5247, 0.7586, 0.3788], ["O", 0.4347, 0.9123, 0.3112], ["O", 0.4801, 0.5639, 0.3032], ["O", 0.6655, 0.5342, 0.4141], ["O", 0.0423, 0.3957, 0.465], ["O", 0.6219, 0.0169, 0.5574], ["O", 0.5458, 0.1839, 0.6698], ["Hf", 0.523, 0.3267, 0.4266], ["Mg", 0.2772, 0.9139, 0.7765], ["O", 0.0834, 0.4558, 0.8132], ["O", 0.7641, 0.6424, 0.3008], ["Mg", 0.6414, 0.6666, 0.3633], ["Mg", 0.771, 0.4952, 0.3474], ["O", 0.13, 0.8772, 0.6841], ["O", 0.4112, 0.6579, 0.799], ["Mg", 0.1838, 0.0296, 0.8664], ["Mg", 0.6727, 0.1694, 0.6178], ["Hf", 0.0123, 0.9168, 0.6236], ["Mg", 0.7196, 0.475, 0.7738], ["O", 0.9678, 0.5911, 0.4893], ["O", 0.2378, 0.8857, 0.8572], ["Hf", 0.629, 0.157, 0.7439], ["Mg", 0.8557, 0.6814, 0.4547], ["Mg", 0.1808, 0.4837, 0.533], ["O", 0.9893, 0.1452, 0.7886], ["O", 0.5481, 0.2762, 0.7754], ["O", 0.1366, 0.3498, 0.7007], ["Hf", 0.399, 0.7625, 0.4395], ["O", 0.9584, 0.9715, 0.2603], ["O", 0.3589, 0.34, 0.385], ["Hf", 0.9709, 0.8423, 0.7465], ["O", 0.9156, 0.0006, 0.5772], ["O", 0.1751, 0.9838, 0.5679], ["O", 0.9841, 0.0143, 0.6944], ["Hf", 0.5148, 0.0734, 0.4989], ["O", 0.783, 0.1575, 0.6808], ["Mg", 0.425, 0.7766, 0.733], ["Mg", 0.8966, 0.3968, 0.5243], ["Mg", 0.1677, 0.4466, 0.2803], ["O", 0.0113, 0.0066, 0.8955], ["Mg", 0.9119, 0.2592, 0.342], ["O", 0.0513, 0.8699, 0.4674], ["Mg", 0.9079, 0.2696, 0.8109], ["O", 0.5715, 0.2961, 0.3454], ["O", 0.8823, 0.1944, 0.8896], ["O", 0.0035, 0.7235, 0.5961], ["Hf", 0.4161, 0.7766, 0.5841], ["Mg", 0.8344, 0.5364, 0.6355], ["O", 0.6641, 0.8447, 0.8751], ["Mg", 0.6344, 0.6344, 0.2455], ["Hf", 0.608, 0.7104, 0.8046], ["O", 0.2759, 0.6368, 0.2504], ["O", 0.8272, 0.859, 0.7929], ["O", 0.621, 0.5315, 0.5876], ["O", 0.5546, 0.4288, 0.23], ["O", 0.7332, 0.0786, 0.793], ["O", 0.3253, 0.5477, 0.4611], ["Hf", 0.4294, 0.3509, 0.3007], ["Hf", 0.0324, 0.5457, 0.4091], ["O", 0.9985, 0.5229, 0.6749], ["O", 0.9758, 0.3043, 0.2635], ["O", 0.8131, 0.8713, 0.3711], ["Mg", 0.9686, 0.3228, 0.6551], ["O", 0.851, 0.7567, 0.6704], ["O", 0.5431, 0.9831, 0.4277], ["O", 0.7307, 0.7317, 0.5026], ["Mg", 0.7871, 0.9591, 0.297], ["Hf", 0.7322, 0.9008, 0.5369], ["Mg", 0.6006, 0.356, 0.5546], ["Mg", 0.8081, 0.015, 0.7271], ["O", 0.6906, 0.4976, 0.6938], ["Hf", 0.4588, 0.7559, 0.2965], ["Hf", 0.5219, 0.5765, 0.5263], ["O", 0.2016, 0.7208, 0.7413], ["O", 0.0136, 0.3293, 0.5733], ["O", 0.9198, 0.6546, 0.7798], ["O", 0.4583, 0.3784, 0.5002], ["Mg", 0.4538, 0.3347, 0.8288], ["O", 0.1934, 0.6542, 0.5684], ["O", 0.6333, 0.8177, 0.2538], ["O", 0.1007, 0.9722, 0.3602], ["O", 0.6495, 0.2809, 0.477], ["O", 0.2879, 0.314, 0.7944], ["O", 0.3159, 0.1431, 0.2876], ["O", 0.1518, 0.477, 0.3614], ["O", 0.1465, 0.2007, 0.4777], ["O", 0.2389, 0.3214, 0.2761], ["O", 0.3445, 0.8671, 0.5091], ["Mg", 0.2837, 0.1531, 0.5145], ["O", 0.7706, 0.3667, 0.587], ["O", 0.3707, 0.1904, 0.8868], ["Mg", 0.5639, 0.0904, 0.3456], ["Mg", 0.4916, 0.3261, 0.6986], ["O", 0.6235, 0.7835, 0.7229], ["Hf", 0.196, 0.3601, 0.4182], ["H", 0.5932, 0.3785, 0.2112], ["H", 0.2341, 0.6901, 0.237], ["H", 0.9159, 0.3023, 0.2339], ["H", 0.9482, 0.947, 0.2208], ["H", 0.9624, 0.2485, 0.9134], ["H", 0.27, 0.8402, 0.8825], ["H", 0.4282, 0.151, 0.8973], ["H", 0.5956, 0.8701, 0.8865]]}, "definitions": "The barrier for holes is the channel's valence edge less the insulator's, and that for electrons is the insulator's conduction edge less the channel's. By our own rule, the glass's valence edge passes over one filled level for every 20 anions, which in oxides usually puts it 0.2 to 0.7 eV under the highest, and with nitrogen can put it further. Its conduction edge passes over up to as many empty levels that are spread over fewer than ten atoms.", "run_times": ["r²SCAN and HSE06 on the channel in our DFT code, 2 runs (3 to 12 atoms): 8 to 30 s each on 16 vCPUs (AMD EPYC, Intel Xeon).", "melt, quench and vibrations of the glass with PET-MAD, 6 runs (113 atoms): 3,678 to 3,972 s each on 4 vCPUs (AMD EPYC).", "r²SCAN relaxation of the glass in our DFT code, 6 runs (113 atoms): 161 to 482 s each on 16 vCPUs (AMD EPYC, Intel Xeon).", "levels of the glass in our DFT code, once with HSE06 and twice with dielectric-dependent PBE0, 6 runs (113 atoms): 420 to 601 s each on 16 vCPUs (AMD EPYC).", "melt and quench of the film with PET-MAD, 16 runs (137 atoms): 1,039 to 3,076 s each on 4 vCPUs (AMD EPYC, Intel Xeon).", "relaxation of the sheet on the film with PET-MAD and D3, 16 runs (173 atoms): 224 to 671 s each on 4 vCPUs (AMD EPYC, Intel Xeon).", "r²SCAN+rVV10 relaxation of the stack in our DFT code, 16 runs (173 atoms): 75 to 170 s each on 16 vCPUs (AMD EPYC, Intel Xeon)."]}